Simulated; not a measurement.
{"property": "XPS core-level shifts at a defect", "host": "zinc-blende BAs", "formula": "BAs", "space_group": "F-43m", "defect": "Si on a site of As next to Si on a site of B", "symbol": "Si_As–Si_B(0)", "charge": 0, "series": ["Core-level shifts of Si in zinc-blende BAs", "Core-level shifts of the host's atoms around a guest on a site of As next to Si on a site of B in zinc-blende BAs"], "method": "Every value is calculated by DFT, and not measured, in the plane-wave PAW program VASP 6.6.1. The cell has 216 sites, on a lattice from r²SCAN in our DFT code, with one mean-value k-point, a cutoff of 320 eV and the PAW files As_GW, B_GW and Si_GW. The start is the lowest state of this charge in an earlier search of many sites, shapes and spins, in r²SCAN and HSE06. Its relaxation is in the meta-GGA r²SCAN, as a closed shell. That state's bonds, charges and core levels are used to choose at most three atoms, within 5.5 Å of the defect. On that structure, r²SCAN, the screened hybrid HSE06 and the GGA PBEsol give each one's binding energy as the difference of two total energies (ΔSCF), without and with a whole core hole. Its electron leaves the cell, the valence electrons relax, and the atoms and the other core electrons are held. The hole has no spin, and there is no spin–orbit coupling. Such an energy holds a constant of the PAW file, so only its shift is given, from a reference in the same supercell. Our own code aligns each cell with the perfect one by its far atoms' core levels, and takes out the potential of a charged defect's images, as Kumagai and Oba's point charges (Phys. Rev. B 89, 195205) in the crystal's calculated static permittivity. The warm-ups start from neutral atoms' density, which in a charged cell draws a harmless warning from VASP's mixer (BRMIX).", "definitions": "A positive shift is to a higher binding energy. It's that between two peaks of one sample, with one Fermi level, in the limit of few defects. A defect that moves the Fermi level also moves all the peaks together, which isn't counted. A charged defect's own potential is counted, with no screening by free carriers or by a nearby defect of the other sign. The initial-state part is from the Kohn–Sham core level in the ground state, and the screening part is the rest, which is negative where the electrons screen the hole better than at the reference. The final state is the one that an SCF with a closed shell reached, and there are no satellites, widths or intensities. Few atoms lie beside a dilute defect, so a shift doesn't show that its peak could be seen. A small v is a vacancy.", "lab_check": "This method missed its lab check, whose mark was a mean miss of 25%. On 36 shifts of a host's atom with one or two known bonds changed, r²SCAN's mean miss was 0.63 eV, or 56% of the measured shifts' mean size (59% in HSE06 and 52% in PBEsol). Of the 34 that were measured at 0.3 eV or more, it gave 33 the right sign and 1 almost no shift, but it gave the smaller shift of Si–H in silicon the wrong sign. All are lines of O, C, Si, Ge or As, so no metal's line was checked, and none was measured at a lone defect in a bulk crystal. They are of the same bond at a surface, at an interface or in a film, where its strain, screening and charge differ. Our shift was too large in 13 of the 14 where our defect was charged (mostly O–H), and too small in 15 of the 22 where it was neutral. On 6 shifts between two forms of a guest, mostly in heavily doped or implanted samples, r²SCAN's mean miss was 2.55 eV (89%), with every sign right. Most of that miss is from two shifts in SiO₂ between forms of opposite charge, which it made about 2.5 times too large.", "known_error": "In our tests in r²SCAN, a cell about twice as large moved 35 shifts at 16 charged defects by a mean 0.02 eV (1.5% of their mean size) and at most 0.08, and 12 shifts at 6 neutral ones by a mean 0.04 eV (6%) and at most 0.15, at a deep defect in silicon. A cutoff of 600 eV with harder PAW files for the light elements moved 20 shifts by a mean 0.01 eV (0.7%). Like atoms' core levels in the perfect cells differ by up to 0.04 eV, and mostly by under 0.01, so a shift of under 0.1 eV means little. Searching 61 defects again, with three times the random moves, found a lower state at 7 of their 183 stable charges (4%).", "notes": ["With one k-point, atoms that should be alike beside a deep defect in silicon can differ in their places and shifts, and the most shifted of them is the one given. This host has shown the same error.", "In our tests on a few gas molecules, the frozen core of this PAW file for Si made Si 2p shifts about 10% larger than all-electron ΔSCF's in PySCF with bonds to F or Cl, and about 20% with bonds to O.", "This PAW file for As freezes the shallow 3d shell that holds the hole, which can put its shifts off, above all beside O or F. "], "lines": [{"line": "Si 2p", "atom": "Si1", "which": "the defect's own Si", "neighbours_in_r²SCAN": "3 B at 2.01 Å and 1 Si at 2.24 Å", "against": "the line of Si_B(+1) in the same crystal", "shift_eV": {"r²SCAN": -2.01, "HSE06": -2.04, "PBEsol": -1.88}, "agreement_between_methods": "The three methods agree on the sign. They span 0.16 eV, or 8% of their mean size.", "parts_in_r²SCAN_eV": {"initial_state": -2.3, "screening": 0.29}, "alignment_and_images_included_in_r²SCAN_eV": -0.3, "reference_sites_in_r²SCAN": [{"neighbours": "4 As at 2.28 Å"}]}, {"line": "Si 2p", "atom": "Si2", "which": "the defect's own Si", "neighbours_in_r²SCAN": "1 Si at 2.24 Å and 3 As at 2.28 Å", "against": "the line of Si_B(+1) in the same crystal", "shift_eV": {"r²SCAN": -0.98, "HSE06": -0.99, "PBEsol": -0.92}, "agreement_between_methods": "The three methods agree on the sign. They span 0.07 eV, or 7% of their mean size.", "parts_in_r²SCAN_eV": {"initial_state": -1.05, "screening": 0.07}, "alignment_and_images_included_in_r²SCAN_eV": -0.3, "reference_sites_in_r²SCAN": [{"neighbours": "4 As at 2.28 Å"}]}, {"line": "As 3d", "atom": "As8", "which": "the As whose bonds the defect changes most, or one of several such, which is on or near a site of its own, 2.3 Å from the nearest part of the defect", "neighbours_in_r²SCAN": "3 B at 2.06 Å and 1 Si at 2.28 Å", "against": "the line of As in the perfect crystal", "shift_eV": {"r²SCAN": 0.12, "HSE06": 0.13, "PBEsol": 0.11}, "agreement_between_methods": "The three methods agree on the sign. They span 0.02 eV, or 17% of their mean size.", "parts_in_r²SCAN_eV": {"initial_state": 0.15, "screening": -0.03}, "alignment_and_images_included_in_r²SCAN_eV": 0.04, "reference_sites_in_r²SCAN": [{"neighbours": "4 B at 2.07 Å"}]}], "structure_in_r²SCAN": {"shape": "One Si lies on a 4-fold site of As, with 3 B at 2.01 Å and 1 Si at 2.24 Å. One Si lies on a 4-fold site of B, with 1 Si at 2.24 Å and 3 As at 2.28 Å. Those two atoms are 2.24 Å apart.", "largest_force_eV_per_Å": 0.02, "triplet_above_the_closed_shell_at_this_structure_and_k_point_eV": 1.8, "nearest_and_most_shifted_atoms": {"columns": "atom, x, y and z (Å from the defect's middle), and initial-state shift (eV; As 3d, B 1s and Si 2p) from its own site in the perfect crystal, or for one of the defect's own atoms from its reference", "rows": ["Si1 -0.647 0.647 -0.647 -2.30", "Si2 0.647 -0.647 0.647 -1.05", "B3 -1.716 -0.677 -1.718 -0.70", "B4 -1.716 1.718 0.678 -0.70", "B5 0.680 1.717 -1.717 -0.69", "As6 2.001 -1.998 -0.600 +0.15", "As7 2.000 0.600 1.998 +0.15", "As8 -0.601 -2.000 2.000 +0.15", "As9 -2.912 0.497 -2.912 -0.13", "As10 -2.912 2.913 -0.497 -0.13", "As11 -0.496 2.913 -2.913 -0.13", "As12 -2.895 -1.881 -0.510 -0.06", "As13 -2.895 0.510 1.881 -0.06", "As14 -0.510 -1.882 -2.895 -0.06", "As15 -0.510 2.896 1.882 -0.06", "As16 1.882 0.511 -2.896 -0.06"]}, "references": {"Si_B(+1)": "One Si lies on a 4-fold site of B, with 4 As at 2.28 Å."}, "primitive_cell_Å": ["2.3922 -2.3922 0.0000", "-2.3922 0.0000 -2.3922", "2.3922 2.3922 0.0000"], "supercell_matrix": [[-3, 0, 3], [-3, 0, -3], [-3, -6, -3]], "nearest_image_Å": 14.4}, "run_times": ["r²SCAN relaxation in VASP, with core levels and a triplet's single point, 2 runs (216 atoms): 427 to 479 s each on 16 vCPUs (AMD EPYC).", "r²SCAN relaxation of the perfect cell in VASP, with core levels (216 atoms): 388 s on 16 vCPUs (AMD EPYC).", "r²SCAN single point in VASP, and its Bader charges in critic2 (216 atoms): 219 s on 16 vCPUs (Intel Xeon).", "r²SCAN single points without a core hole and with each, in VASP, from a semilocal warm-up, 3 runs (216 atoms): 354 to 737 s each on 16 vCPUs (AMD EPYC, Intel Xeon).", "HSE06 single point without a core hole, in VASP, from a semilocal warm-up, 3 runs (216 atoms): 762 to 1,061 s each on 16 vCPUs (AMD EPYC, Intel Xeon).", "HSE06 single point with a core hole, in VASP, from a semilocal warm-up, 5 runs (216 atoms): 546 to 1,129 s each on 16 vCPUs (AMD EPYC, Intel Xeon).", "PBEsol single points without a core hole and with each, in VASP, from a semilocal warm-up, 3 runs (216 atoms): 158 to 356 s each on 16 vCPUs (Intel Xeon).", "PBEsol single point without a core hole, in VASP, from a semilocal warm-up (216 atoms): 89 s on 16 vCPUs (AMD EPYC)."]}